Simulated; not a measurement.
{"formula": "CaCuSi3", "space_group": "I4mm", "property": "Bader charges", "method": {"name": "r²SCAN, with Bader's analysis of the density", "program": "our DFT code", "known_error": "In our tests on over 100 crystals, our DFT code's and VASP's mean charges of an element differed by 0.01 e in the median, and by about 0.3 e at most, in perchlorates, where our DFT code's match a calculation with all the electrons."}, "notes": ["Sites are numbered by element in the order of the structure's list, and are given only where an element's atoms differ by 0.05 e or more.", "A Bader charge is not an oxidation state: in a salt it's usually smaller, and in an alloy it also counts how the atoms share the space.", "Our own script averages the atoms' charges, and gives any maximum of the density on a bond between two like atoms of a non-metal or metalloid to those atoms.", "Electrons between the atoms, as in an electride, count as an atom's unless the density has a maximum there."], "values": {"mean_charges_e": {"Ca": 1.41, "Cu": -0.54, "Si": -0.29}, "charges_of_unlike_sites_e": {"Si1": -0.45, "Si2": -0.21}, "mean_basin_volumes_Å3": {"Ca": 13.2, "Cu": 15.9, "Si": 18.3}}, "structure": {"cell": {"a": 4.162, "c": 9.708}, "sites": [["Ca", "2a", 0, 0, 0], ["Cu", "2a", 0, 0, 0.3685], ["Si", "2a", 0, 0, 0.6095], ["Si", "4b", 0, 0.5, 0.2479]], "relaxed_in": "r²SCAN", "starting_structure": "a calculated one from the Open Quantum Materials Database"}, "ground_state": {"method": "r²SCAN", "program": "our DFT code", "energy_above_hull_meV_per_atom": 100, "magnetic_order": "none"}, "run_times": {"this_property": ["Our DFT code, r²SCAN single point with Bader charges (5 atoms, 1,125 k-points): 17 s on 4 vCPUs (AMD EPYC)."]}}